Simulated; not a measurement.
{"formula": "AuBi", "space_group": "Cmcm", "property": "orbital make-up of the electronic states", "method": {"name": "r²SCAN, with Löwdin's projections of the states", "program": "our DFT code", "known_error": "In our tests on 61 crystals, our DFT code and VASP agreed within 0.05 eV on a centre and 1 point on a share nine times in ten, but another choice of orbitals often changes a share by 10 to 60% of itself, and typically moves a centre by 0.1 eV, or by 0.3 for an early metal's d and 0.7 for a metal's p."}, "notes": ["Our DFT code projects the states on free atoms' orbitals, made orthogonal by Löwdin's method, and our own script averages over energy, so counts and shares are approximate.", "A shell's centre is the mean energy of the middle 80% of its filled states, over all its element's atoms, and its marks are the means around their 10% and 90% points. Its count includes its share of the bonds, so a formally empty shell has one too.", "Energies are from the Fermi level, and states are counted down to −12 eV, or −17 for Bi 6s and Bi 6p. A shell may have gaps between its marks, so its centre is a mean and needn't be a level. Weight in a distant band can pull a mark far out, and the centre too.", "Densities of states are of both spins, and are converged to about 5%, except beside narrow peaks and in dips. Those at the Fermi level are averaged over about 0.1 eV, so beside a steep edge they take in its tail.", "The rest of the states lies in shells that aren't named, such as most elements' outer s, or in no orbital, as between the atoms. Most metals' empty p shells aren't projected on, so their neighbours' counts and shares take in part of that weight.", "These states are calculated without spin–orbit coupling, which would split Au 5d and Bi 6p."], "structure": {"cell": {"a": 4.195, "b": 10.963, "c": 4.23}, "sites": [["Au", "4c", 0, 0.0915, 0.25], ["Bi", "4c", 0, 0.3577, 0.25]], "relaxed_in": "r²SCAN", "starting_structure": "a calculated one from the Alexandria database"}, "values": {"filled_shells": {"Au 5d": {"electrons_per_atom": 9.7, "centre_eV": -4.67, "lower_mark_eV": -5.8, "upper_mark_eV": -3.3}, "Bi 6s": {"electrons_per_atom": 2.0, "centre_eV": -10.98, "lower_mark_eV": -12.4, "upper_mark_eV": -4.4}, "Bi 6p": {"electrons_per_atom": 3.2, "centre_eV": -3.3, "lower_mark_eV": -6.4, "upper_mark_eV": -0.5}}, "states_at_the_fermi_level_per_eV_per_atom": 0.42, "mean_states_per_eV_per_atom_in_ranges_from_the_fermi_level": {"−1.5 to 0 eV": 0.45, "−0.3 to 0 eV": 0.42, "0 to 0.3 eV": 0.41, "0 to 1.5 eV": 0.37}, "shares_at_the_fermi_level_percent": {"Bi 6p": 69, "Au 5d": 11, "Bi 6s": 3, "the rest": 17}, "states_at_the_fermi_level_per_eV_per_atom_of_its_element": {"Au 5d": 0.092, "Bi 6s": 0.023, "Bi 6p": 0.58}}, "ground_state": {"method": "r²SCAN", "program": "our DFT code", "energy_above_hull_meV_per_atom": 12, "magnetic_order": "none"}, "notes_on_the_results": {"notes": ["Within 1.5 eV of the Fermi level the density of states, per eV and atom and averaged over about 0.1 eV, is highest (0.50) at −1.25 eV. Within 1.5 eV of the Fermi level it is lowest (0.35) at +1.20 eV.", "The remaining notes are on the crystal's structure and ground state.", "The crystal lies 12 meV per atom above another structure of this formula, one from Alexandria in space group P6_3/mmc."]}, "run_times": {"this_property": ["Our DFT code, r²SCAN single point with density of states (4 atoms, 9×9×9 k-mesh, 4,624-point k-mesh for the density of states): 11 s on 16 vCPUs (AMD EPYC)."]}}